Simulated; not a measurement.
{"material": "Sn(100) on Ca-ended CaSnO₃(010) (orthorhombic perovskite structure)", "family": "metal films on oxides and halides", "design": {"metal": "Sn(100)", "substrate": "CaSnO3(010):Ca"}, "interface": "Sn(100) on Ca-ended CaSnO₃(010) (orthorhombic perovskite structure)", "metal_structure": "β-tin", "model": "A clean film on a clean face, at 0 K. It is strained to a common cell with at least six of its atoms to a layer, and never to a smaller one or a multiple of that, even where the two lattices match, so it usually meets the face at many different sites. The work of adhesion is the work to part them, or twice the metal's surface energy if that is less. The contact angle follows from it by the Young–Dupré equation.", "method": "r²SCAN+rVV10 with PAW at 450 eV, in the DFT code. The learned potential PET-MAD searched for the face's reconstruction and the film's placing, and DFT relaxed the lowest that it found, with the ceramic's lower half held and the film's outer layers rigid. There is no dipole correction. Each material's crystal and surface energy, and an insulator's band edges, were calculated once beforehand, and aren't among this design's timed runs.", "check_against_measurements": {"summary": "The work of adhesion was compared with published wetting, mostly read at second hand (Harding 1970, Ogino 1973, Li 1992, Gladkikh 2015, and others). Nearly all is of liquid drops, whose works were divided by 0.78, the median ratio of the liquids' measured tensions to the calculated surface energies. On 46 pairs, changes were 0.73 J/m² off, against 0.84 for predicting none, but changes of substrate alone were no better than predicting none, and Fe, Co and Ni on silica came out about 1 J/m² too low. So the least change is supported only for a change of metal. A single contact angle, fitted to all pairs, does better, at 0.60. Pairs that reacted in the laboratory were left out, though some are allowed here, such as Ti on MgO. The angle was not scored, and the height and the barrier are unchecked. Three pairs that were found later, on Y₂O₃ and BaTiO₃, were missed by 0.4 to 0.6 J/m², and leave those figures nearly as they are. Only 16 of the listed crystals were compared, so the rest are unchecked, as are films of Sb, Bi and compounds.", "properties": {"work of adhesion": {"bar": "missed, with an error in a change of 0.73 J/m² where at most 0.45 was allowed, and 73% of signs right where 80% were needed", "least_change_taken_as_resolved": "0.8 J/m²"}}, "failed": {"a work of adhesion's change between two substrates": "an error in a change of 0.68 J/m², against a bar of 0.45 and 0.60 for predicting no change"}}, "warnings": ["This face's ending names its highest atoms, or an ionic crystal's highest cation, which needn't make up its whole outer plane.", "A barrier below about 1 eV may be no barrier at all, since r²SCAN's Fermi level stops near its own conduction edge, which lies up to 0.8 eV below HSE06's."], "caution": "Some of these results are doubtful; see the notes after them.", "work_of_adhesion_J_per_m2": 0.62, "work_to_part_J_per_m2": 0.62, "work_to_part_before_sides_relax_J_per_m2": 0.99, "work_to_part_by_PET_MAD_J_per_m2": 0.54, "contact_angle_degrees": 87, "metal_surface_energy_J_per_m2": 0.59, "ceramic_surface_energy_mean_of_both_faces_J_per_m2": 1.57, "first_layer_above_highest_ceramic_atom_angstrom": 2.63, "first_layer_to_nearest_ceramic_atom": {"Sn–Ca": {"least_angstrom": 3.21, "mean_angstrom": 3.38}, "Sn–O": {"least_angstrom": 2.21, "mean_angstrom": 3.04}, "Sn–Sn": {"least_angstrom": 4.15, "mean_angstrom": 4.9}}, "in_the_top_angstrom_of_a_cell_of_the_bare_face": "2 O and 2 Ca", "area_angstrom2": 93.5, "film_principal_strains": [0.0455, -0.0335], "angle_as_laid_between_film_shortest_in_plane_bond_and_face_shortest_repeat_degrees": 73.8, "k_mesh": [5, 2, 1], "electron_barrier_with_HSE06_edges_eV": 0.35, "ceramic_HSE06_gap_on_its_mesh_eV": 4.28, "barrier_range_over_the_middle_atoms_eV": 0.56, "barrier_definition": "The bulk's HSE06 conduction edge, lined up on the electrostatic potential at the slab's middle atoms, less the slab's r²SCAN+rVV10 Fermi level. The range is the span of those atoms' line-ups. That span is between single sites of a thin, relaxed slab, and isn't the mean's error. In 173 test designs the innermost atoms alone moved the mean by at most about 0.25 eV.", "bulk_HSE06_and_r2SCAN_edges_seconds_on_16_CPUs": 194, "crystals": ["CaSnO₃ is indexed in Pnma, with a = 5.670 Å, b = 7.870 Å, c = 5.498 Å, as DFT relaxed it. It started from the Crystallography Open Database's entry 9015404, which PET-MAD relaxed first."], "structure_relaxed_by_PET_MAD": {"cell_angstrom": [[0.0, 5.67, 0.0], [-16.493, 0.0, 0.0], [0.0, 0.0, 36.924]], "elements": ["Ca", "Ca", "Ca", "Ca", "Ca", "Ca", "O", "O", "O", "O", "O", "O", "O", "O", "O", "O", "O", "O", "Sn", "Sn", "Sn", "Sn", "Sn", "Sn", "O", "O", "O", "O", "O", "O", "Ca", "Ca", "Ca", "Ca", "Ca", "Ca", "O", "O", "O", "O", "O", "O", "O", "O", "O", "O", "O", "O", "Sn", "Sn", "Sn", "Sn", "Sn", "Sn", "O", "O", "O", "O", "O", "O", "Ca", "Ca", "Ca", "Ca", "Ca", "Ca", "O", "O", "O", "O", "O", "O", "O", "O", "O", "O", "O", "O", "Sn", "Sn", "Sn", "Sn", "Sn", "Sn", "O", "O", "O", "O", "O", "O", "Ca", "Ca", "Ca", "Ca", "Ca", "Ca", "O", "O", "O", "O", "O", "O", "O", "O", "O", "O", "O", "O", "Sn", "Sn", "Sn", "Sn", "Sn", "Sn", "O", "O", "O", "O", "O", "O", "Sn", "Sn", "Sn", "Sn", "Sn", "Sn", "Sn", "Sn", "Sn", "Sn", "Sn", "Sn", "Sn", "Sn", "Sn", "Sn", "Sn", "Sn", "Sn", "Sn", "Sn", "Sn", "Sn", "Sn", "Sn", "Sn", "Sn", "Sn", "Sn", "Sn", "Sn", "Sn", "Sn", "Sn", "Sn", "Sn", "Sn", "Sn", "Sn", "Sn"], "positions_angstrom": [[-7.998, 5.414, 19.542], [-2.917, 5.294, 19.605], [-13.718, 5.391, 19.584], [-11.016, 2.554, 19.586], [-5.326, 2.455, 19.61], [-0.251, 2.582, 19.542], [-7.593, 3.059, 19.774], [-2.451, 3.05, 19.668], [-13.236, 3.065, 19.839], [-5.8, 0.216, 19.666], [-0.653, 0.224, 19.776], [-11.501, 0.229, 19.838], [-9.342, 1.21, 18.331], [-3.757, 1.074, 18.03], [-14.884, 1.191, 18.31], [-9.854, 4.026, 18.309], [-4.492, 3.909, 18.032], [-15.398, 4.045, 18.33], [-8.231, 2.85, 17.75], [-2.772, 2.836, 17.678], [-13.794, 2.848, 17.8], [-10.946, 5.683, 17.799], [-5.478, 5.672, 17.677], [-16.509, 5.688, 17.751], [-7.243, 4.611, 17.361], [-1.673, 4.569, 17.324], [-12.687, 4.587, 17.465], [-6.575, 1.732, 17.32], [-1.004, 1.778, 17.364], [-12.052, 1.753, 17.468], [-8.173, 0.303, 15.688], [-2.703, 0.285, 15.712], [-13.654, 0.289, 15.744], [-5.545, 3.121, 15.712], [-0.073, 3.139, 15.691], [-11.086, 3.126, 15.746], [-8.838, 2.616, 15.799], [-3.286, 2.612, 15.722], [-14.288, 2.623, 15.825], [-10.452, 5.46, 15.824], [-4.961, 5.448, 15.722], [-15.902, 5.453, 15.8], [-6.608, 1.667, 14.228], [-1.085, 1.669, 14.224], [-12.101, 1.657, 14.27], [-7.161, 4.503, 14.223], [-1.638, 4.501, 14.23], [-12.638, 4.491, 14.269], [-11.003, -0.015, 13.779], [-5.507, -0.016, 13.746], [-16.494, -0.009, 13.776], [-8.246, 2.825, 13.775], [-2.74, 2.819, 13.746], [-13.736, 2.819, 13.778], [-9.939, 3.939, 13.415], [-4.423, 3.946, 13.377], [-15.414, 3.941, 13.411], [-9.324, 1.104, 13.411], [-3.822, 1.109, 13.378], [-14.799, 1.103, 13.415], [-8.324, 5.364, 11.799], [-2.827, 5.364, 11.799], [-13.822, 5.364, 11.799], [-10.917, 2.528, 11.799], [-5.42, 2.528, 11.799], [-16.415, 2.528, 11.799], [-7.674, 3.053, 11.799], [-2.176, 3.053, 11.799], [-13.171, 3.053, 11.799], [-6.07, 0.218, 11.799], [-0.573, 0.218, 11.799], [-11.568, 0.218, 11.799], [-9.342, 1.143, 10.271], [-3.844, 1.143, 10.271], [-14.84, 1.143, 10.271], [-9.901, 3.978, 10.271], [-4.403, 3.978, 10.271], [-15.398, 3.978, 10.271], [-8.247, 2.826, 9.84], [-2.749, 2.826, 9.84], [-13.744, 2.826, 9.84], [-10.996, 5.661, 9.84], [-5.498, 5.661, 9.84], [-0.001, 5.661, 9.84], [-7.147, 4.507, 9.361], [-1.65, 4.507, 9.361], [-12.645, 4.507, 9.361], [-6.598, 1.672, 9.36], [-1.101, 1.672, 9.36], [-12.096, 1.672, 9.36], [-8.132, 0.289, 7.794], [-2.634, 0.289, 7.794], [-13.629, 0.289, 7.794], [-5.614, 3.124, 7.794], [-0.117, 3.124, 7.794], [-11.112, 3.124, 7.794], [-8.832, 2.62, 7.878], [-3.335, 2.62, 7.878], [-14.33, 2.62, 7.878], [-10.412, 5.455, 7.878], [-4.914, 5.455, 7.878], [-15.909, 5.455, 7.878], [-6.672, 1.606, 6.255], [-1.174, 1.606, 6.255], [-12.169, 1.606, 6.255], [-7.075, 4.441, 6.255], [-1.578, 4.441, 6.255], [-12.573, 4.441, 6.255], [-10.898, 0.029, 5.933], [-5.401, 0.029, 5.933], [-16.396, 0.029, 5.933], [-8.346, 2.864, 5.933], [-2.848, 2.864, 5.933], [-13.843, 2.864, 5.933], [-9.98, 3.944, 5.5], [-4.482, 3.944, 5.5], [-15.477, 3.944, 5.5], [-9.265, 1.109, 5.5], [-3.767, 1.109, 5.5], [-14.762, 1.109, 5.5], [-3.647, 2.893, 22.709], [-7.965, 2.842, 21.888], [-10.792, 2.81, 22.869], [-13.768, 2.814, 21.936], [-17.229, 2.845, 22.782], [-4.515, 0.058, 22.728], [-7.431, 0.01, 22.773], [-10.959, -0.022, 21.934], [-13.915, -0.024, 22.862], [-16.748, 0.005, 21.882], [-1.857, 0.043, 25.563], [-5.247, 0.044, 25.572], [-8.541, 0.04, 25.48], [-11.736, 0.032, 25.557], [-15.185, 0.04, 25.572], [-2.923, 2.876, 25.566], [-6.31, 2.877, 25.568], [-9.472, 2.876, 25.572], [-12.925, 2.866, 25.553], [-16.116, 2.875, 25.488], [-3.674, 2.871, 28.49], [-6.972, 2.871, 28.49], [-10.271, 2.871, 28.49], [-13.569, 2.871, 28.49], [-16.868, 2.871, 28.49], [-4.498, 0.035, 28.49], [-7.797, 0.035, 28.49], [-11.095, 0.035, 28.49], [-14.394, 0.035, 28.49], [-17.692, 0.035, 28.49], [-2.024, 0.035, 31.424], [-5.323, 0.035, 31.424], [-8.621, 0.035, 31.424], [-11.92, 0.035, 31.424], [-15.218, 0.035, 31.424], [-2.849, 2.871, 31.424], [-6.147, 2.871, 31.424], [-9.446, 2.871, 31.424], [-12.744, 2.871, 31.424], [-16.043, 2.871, 31.424]]}, "structure_relaxed_by_DFT": {"cell_angstrom": [[0.0, 5.67, 0.0], [-16.493, 0.0, 0.0], [0.0, 0.0, 36.924]], "elements": ["Ca", "Ca", "Ca", "Ca", "Ca", "Ca", "O", "O", "O", "O", "O", "O", "O", "O", "O", "O", "O", "O", "Sn", "Sn", "Sn", "Sn", "Sn", "Sn", "O", "O", "O", "O", "O", "O", "Ca", "Ca", "Ca", "Ca", "Ca", "Ca", "O", "O", "O", "O", "O", "O", "O", "O", "O", "O", "O", "O", "Sn", "Sn", "Sn", "Sn", "Sn", "Sn", "O", "O", "O", "O", "O", "O", "Ca", "Ca", "Ca", "Ca", "Ca", "Ca", "O", "O", "O", "O", "O", "O", "O", "O", "O", "O", "O", "O", "Sn", "Sn", "Sn", "Sn", "Sn", "Sn", "O", "O", "O", "O", "O", "O", "Ca", "Ca", "Ca", "Ca", "Ca", "Ca", "O", "O", "O", "O", "O", "O", "O", "O", "O", "O", "O", "O", "Sn", "Sn", "Sn", "Sn", "Sn", "Sn", "O", "O", "O", "O", "O", "O", "Sn", "Sn", "Sn", "Sn", "Sn", "Sn", "Sn", "Sn", "Sn", "Sn", "Sn", "Sn", "Sn", "Sn", "Sn", "Sn", "Sn", "Sn", "Sn", "Sn", "Sn", "Sn", "Sn", "Sn", "Sn", "Sn", "Sn", "Sn", "Sn", "Sn", "Sn", "Sn", "Sn", "Sn", "Sn", "Sn", "Sn", "Sn", "Sn", "Sn"], "positions_angstrom": [[-8.028, 5.389, 19.493], [-2.902, 5.288, 19.625], [-13.711, 5.368, 19.556], [-11.023, 2.532, 19.558], [-5.336, 2.453, 19.63], [-0.217, 2.554, 19.49], [-7.583, 3.055, 19.696], [-2.403, 3.067, 19.606], [-13.226, 3.069, 19.752], [-5.844, 0.235, 19.604], [-0.655, 0.219, 19.697], [-11.51, 0.235, 19.748], [-9.331, 1.189, 18.248], [-3.742, 1.056, 18.005], [-14.872, 1.167, 18.234], [-9.864, 4.002, 18.235], [-4.503, 3.892, 18.006], [-15.404, 4.024, 18.247], [-8.221, 2.84, 17.718], [-2.771, 2.834, 17.653], [-13.78, 2.84, 17.764], [-10.956, 5.675, 17.765], [-5.474, 5.67, 17.653], [-16.514, 5.675, 17.718], [-7.221, 4.582, 17.285], [-1.647, 4.532, 17.226], [-12.676, 4.568, 17.376], [-6.597, 1.696, 17.222], [-1.024, 1.746, 17.286], [-12.06, 1.733, 17.374], [-8.166, 0.319, 15.69], [-2.684, 0.302, 15.713], [-13.649, 0.308, 15.745], [-5.562, 3.138, 15.712], [-0.079, 3.153, 15.69], [-11.088, 3.143, 15.745], [-8.845, 2.619, 15.758], [-3.31, 2.609, 15.696], [-14.3, 2.622, 15.783], [-10.438, 5.457, 15.784], [-4.935, 5.444, 15.696], [-15.893, 5.453, 15.758], [-6.595, 1.688, 14.191], [-1.079, 1.688, 14.193], [-12.091, 1.678, 14.235], [-7.167, 4.524, 14.193], [-1.65, 4.523, 14.192], [-12.648, 4.514, 14.235], [-10.999, -0.005, 13.776], [-5.501, -0.005, 13.745], [-16.488, -0.0, 13.772], [-8.25, 2.835, 13.772], [-2.745, 2.83, 13.745], [-13.74, 2.83, 13.776], [-9.929, 3.96, 13.374], [-4.416, 3.965, 13.34], [-15.409, 3.958, 13.374], [-9.33, 1.123, 13.374], [-3.83, 1.13, 13.34], [-14.81, 1.125, 13.374], [-8.324, 5.364, 11.799], [-2.827, 5.364, 11.799], [-13.822, 5.364, 11.799], [-10.917, 2.528, 11.799], [-5.42, 2.528, 11.799], [-16.415, 2.528, 11.799], [-7.674, 3.053, 11.799], [-2.176, 3.053, 11.799], [-13.171, 3.053, 11.799], [-6.07, 0.218, 11.799], [-0.573, 0.218, 11.799], [-11.568, 0.218, 11.799], [-9.342, 1.143, 10.271], [-3.844, 1.143, 10.271], [-14.84, 1.143, 10.271], [-9.901, 3.978, 10.271], [-4.403, 3.978, 10.271], [-15.398, 3.978, 10.271], [-8.247, 2.826, 9.84], [-2.749, 2.826, 9.84], [-13.744, 2.826, 9.84], [-10.996, 5.661, 9.84], [-5.498, 5.661, 9.84], [-0.001, 5.661, 9.84], [-7.147, 4.507, 9.361], [-1.65, 4.507, 9.361], [-12.645, 4.507, 9.361], [-6.598, 1.672, 9.36], [-1.101, 1.672, 9.36], [-12.096, 1.672, 9.36], [-8.132, 0.289, 7.794], [-2.634, 0.289, 7.794], [-13.629, 0.289, 7.794], [-5.614, 3.124, 7.794], [-0.117, 3.124, 7.794], [-11.112, 3.124, 7.794], [-8.832, 2.62, 7.878], [-3.335, 2.62, 7.878], [-14.33, 2.62, 7.878], [-10.412, 5.455, 7.878], [-4.914, 5.455, 7.878], [-15.909, 5.455, 7.878], [-6.672, 1.606, 6.255], [-1.174, 1.606, 6.255], [-12.169, 1.606, 6.255], [-7.075, 4.441, 6.255], [-1.578, 4.441, 6.255], [-12.573, 4.441, 6.255], [-10.898, 0.029, 5.933], [-5.401, 0.029, 5.933], [-16.396, 0.029, 5.933], [-8.346, 2.864, 5.933], [-2.848, 2.864, 5.933], [-13.843, 2.864, 5.933], [-9.98, 3.944, 5.5], [-4.482, 3.944, 5.5], [-15.477, 3.944, 5.5], [-9.265, 1.109, 5.5], [-3.767, 1.109, 5.5], [-14.762, 1.109, 5.5], [-3.697, 2.867, 22.656], [-7.954, 2.838, 21.867], [-10.779, 2.793, 22.816], [-13.812, 2.797, 21.932], [-17.256, 2.839, 22.646], [-4.506, 0.032, 22.644], [-7.433, 0.005, 22.645], [-10.911, -0.039, 21.934], [-13.923, -0.042, 22.812], [-16.757, 0.002, 21.866], [-1.838, 0.035, 25.319], [-5.233, 0.036, 25.453], [-8.508, 0.037, 25.341], [-11.707, 0.03, 25.283], [-15.206, 0.038, 25.442], [-2.953, 2.87, 25.461], [-6.349, 2.871, 25.315], [-9.476, 2.873, 25.44], [-12.977, 2.865, 25.292], [-16.181, 2.873, 25.338], [-3.677, 2.866, 28.309], [-6.976, 2.866, 28.309], [-10.274, 2.866, 28.309], [-13.573, 2.866, 28.309], [-16.871, 2.866, 28.309], [-4.502, 0.031, 28.309], [-7.8, 0.031, 28.309], [-11.099, 0.031, 28.309], [-14.398, 0.031, 28.309], [-17.696, 0.031, 28.309], [-2.028, 0.031, 31.243], [-5.326, 0.031, 31.243], [-8.625, 0.031, 31.243], [-11.924, 0.031, 31.243], [-15.222, 0.031, 31.243], [-2.853, 2.866, 31.243], [-6.151, 2.866, 31.243], [-9.45, 2.866, 31.243], [-12.748, 2.866, 31.243], [-16.047, 2.866, 31.243]]}, "notes_on_the_results": {"warnings": ["The first layer's atoms have moved sideways against one another by 0.5 Å in rms, so that layer has turned or rearranged under the rest of the film, and the results are for that structure. In PET-MAD this placing takes 0.54 J/m² to part, against a median of 0.51 for all 16."]}, "run_times": ["search of a film's placings with PET-MAD (160 atoms): 143 s on 16 vCPUs (AMD EPYC).", "r²SCAN+rVV10 relaxation of a slab, 5 runs (40 to 160 atoms): 53 to 1,193 s each on 16 vCPUs (AMD EPYC).", "r²SCAN+rVV10 levels of a slab (160 atoms): 194 s on 16 vCPUs (AMD EPYC)."]}